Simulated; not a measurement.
{"step": "SiHF* → SiF* + H*", "face": "NiSi(111)", "about": "Part of a network of reactions for the thermal atomic layer deposition of NiSi on itself. The slab was cut from the crystal at rev-vdW-DF2's lattice (a = 5.156, b = 3.364, c = 5.600 Å), and is 8.2 Å thick, with its lowest 57% of atoms held and Ni and Si outermost. In rev-vdW-DF2 it had the lowest surface energy, by only 1 to 3%, of 39 endings of 9 low-index faces that aren't polar, each in its smallest cell, at chemical potentials midway between those of the film's equilibria with its two neighbouring solids. In rev-vdW-DF2's tests of this slab with Cl, CO and an adatom, a finer k-mesh than the energies' moved an energy of adsorption by up to 0.01 eV (0.8%), a wider cell (where the site was the same) by 0.009 eV (0.7%), and more held layers by 0.03 eV (2.3%), where the percentages are of those energies' mean size.", "method": "Plane-wave PAW DFT in our DFT code. rev-vdW-DF2 made the structures and vibrations, from starts that learned potentials proposed, and r²SCAN+rVV10, optB88-vdW and RPBE are single points on those structures. optB88-vdW is close kin to rev-vdW-DF2, so their agreement shows little, and RPBE has no dispersion, so it binds large fragments too weakly. A star marks what is adsorbed. Each fragment is alone in its cell on a clean face, where a film that grows is crowded and rough. Energies are electronic, with no zero-point energy unless they say so. The slab is Ni42Si48, with its lowest 51 atoms held, in a cell of 1.16 nm² by 25 Å, with a dipole correction. Its k-mesh is 2×2 shifted for structures and 3×3 shifted for energies, which are extrapolated from a Gaussian smearing of 0.2 eV. Each energy had a search for lower electronic states. rev-vdW-DF2's also tested for a magnet, and the other methods have spin only where it found one. Wavenumbers are with the slab held still, so by the reduced mass the stretch of a bond to one of its atoms is too low, by up to about half where that atom is much the lighter. Reactants and products are each at their lowest found, and apart, from runs that aren't among those timed here. Atoms count as bonded within 1.22 times the sum of their covalent radii plus 0.1 Å, and hollows of different stacking aren't told apart.", "search": "The learned potential PET-MAD began 18 scans and 40 guesses with the bonds half made, and refined the lowest, which it also tried at 24 other places. Another learned potential climbed from 32 copies of the lowest tops. DFT tried 3 of the lowest paths, and a lower one may exist. Moves between sites and conformers are taken to be faster than the step. One calculator jumped between all these structures, which is the likely cause of any warning on its trajectory's energy.", "known_errors": ["Against 15 barriers of small molecules on Ru, Rh, Ir and NiAl, derived from measurements (three are those of functionals that match molecular beams, one of them RPBE), the mean absolute error was 0.41 eV (46% of the mean size) in rev-vdW-DF2, 0.50 (55%) in r²SCAN+rVV10, 0.35 (39%) in optB88-vdW and 0.16 (18%) in RPBE. On average rev-vdW-DF2 put the 7 from the gas 0.56 eV (77%) too low, the 5 splittings on the surface 0.29 eV (31%) too low and the 3 recombinations 0.28 eV (22%) too high. In rev-vdW-DF2, 29 differences between them of over 0.2 eV (0.87 on average) were 58% off, and 86% had the right sign. So rev-vdW-DF2 missed our pass mark (0.2 eV and 25%, with differences under 50% off and 85% right in sign). RPBE met it. Trends between faces are barely tested. No measured case had a halogen, a precursor or a large ligand, or was on Mo or a silicide.", "A random 162 steps were searched again on PET-MAD alone, about three times as hard and from another seed. In rev-vdW-DF2 its top was over 0.1 eV lower (about 14% of a typical barrier) in 24, and that much higher in 11. Only 10 of the lower ones were converged saddles that lead to the products, and those were at most 0.5 eV lower.", "As a test of the program alone, VASP made r²SCAN+rVV10 single points on the same structures for 1099 steps of smaller fragments without spin. Its barriers differed from our DFT code's by a mean 0.004 eV (0.6% of their mean size), and by at most 0.03."], "outcome": "The top is a saddle that was converged on DFT's forces, with a negative curvature along its mode. DFT relaxations from its two sides gave the structures before and after it. Those could stop at 0.05 eV/Å, so either may be a shelf and no true minimum.", "top_above_the_reactants_eV": {"rev-vdW-DF2": 0.4, "r²SCAN+rVV10": 0.3, "optB88-vdW": 0.54, "RPBE": 0.43, "range": "0.24 eV, 57% of their mean size (0.24 eV without RPBE)"}, "reaction_energy_eV": {"rev-vdW-DF2": -0.76, "r²SCAN+rVV10": -0.99, "optB88-vdW": -0.66, "RPBE": -0.73, "range": "0.33 eV, 42% of their mean size (0.33 eV without RPBE)", "signs": "agree"}, "rates": {"about": "By transition-state theory, at kT/h over the highest in free energy of the top and the two sides, with no tunnelling, diffusion or count of equivalent paths. Where two fragments meet, a constant is per site, and is to be multiplied by both coverages. The adsorbate's atoms vibrate harmonically on a rigid slab, with imaginary modes and those under 50 cm⁻¹ raised to that, which understates the entropy of what is loosely bound.", "°C": [200, 300, 400], "forward": {"rev-vdW-DF2_zero_point_change_to_the_top_eV": -0.06, "rev-vdW-DF2_prefactor_over_the_top_at_300_°C_per_s": "3.6e+12", "log10_rate_constant_per_s": {"rev-vdW-DF2": [8.9, 9.6, 10.0], "r²SCAN+rVV10": [10.0, 10.5, 10.8], "optB88-vdW": [7.4, 8.3, 9.0], "RPBE": [8.5, 9.2, 9.8], "range": [2.6, 2.2, 1.8], "range_without_RPBE": [2.6, 2.2, 1.8]}}, "backward": {"rev-vdW-DF2_zero_point_change_to_the_top_eV": -0.05, "rev-vdW-DF2_prefactor_over_the_top_at_300_°C_per_s": "7.8e+12", "log10_rate_constant_per_s": {"rev-vdW-DF2": [1.0, 3.1, 4.6], "r²SCAN+rVV10": [-0.3, 2.0, 3.7], "optB88-vdW": [0.5, 2.7, 4.3], "RPBE": [0.9, 3.0, 4.5], "range": [1.3, 1.1, 0.9], "range_without_RPBE": [1.3, 1.1, 0.9]}}}, "in_rev-vdW-DF2": {"apart": {"SiHF*": "Si to 2 Si", "SiF*": "Si to 2 Ni and 3 Si", "H*": "H to 1 Si"}, "along_the_path": {"before": {"eV_against_the_top_on_the_structures_mesh": -0.01, "parting_Si2–H3_Å": 1.86, "bonded": "Si to 1 Ni and 3 Si; H to 1 Ni"}, "top": {"eV_against_the_top_on_the_structures_mesh": 0.0, "parting_Si2–H3_Å": 2.04, "bonded": "Si to 1 Ni and 3 Si; H to 1 Ni"}, "after": {"eV_against_the_top_on_the_structures_mesh": -0.91, "parting_Si2–H3_Å": 4.29, "bonded": "Si to 1 Ni and 3 Si; H to 1 Si"}}, "at_the_top": {"bonds_to_the_slab_Å": {"Si2–Ni(s)": [2.24], "Si2–Si(s)": [2.38, 2.42, 2.93], "H3–Ni(s)": [1.5]}, "own_bonds_Å": {"F1–Si2": 1.62}, "bader_charge_e": 0.13, "bader_charges_e": {"F1": -0.86, "Si2": 1.14, "H3": -0.15}, "work_function_eV": {"clean": 4.92, "with_it": 5.13}, "d_band_centre_of_the_bonded_atoms_when_clean_eV": -1.9, "largest_move_of_a_slab_atom_Å": 1.4, "wavenumbers_cm-1": "136i 96 166 213 271 319 459 814 1852", "structure_Å": "F1 0.00 0.00 2.41; Si2 -0.02 0.17 0.80; H3 -2.03 0.17 1.14; Si(s) -1.17 -2.09 -0.66; Ni(s) -1.94 0.23 -0.35; Si(s) 0.94 2.12 -0.17; Si(s) 1.81 -1.00 -0.27"}}, "notes_on_the_results": {"doubts": ["The top moves an atom of the slab by 1.4 Å, so it doesn't simply lie on the face as that was cut."]}, "run_times": ["a search for a fragment's poses with the learned potential PET-MAD (93 atoms): 226 s on 16 vCPUs (AMD EPYC).", "a search for a step's saddles with the learned potential PET-MAD (93 atoms): 1,671 s on 16 vCPUs (AMD EPYC).", "rev-vdW-DF2 search for a saddle and its ends in our DFT code, with the learned potential PET-MAD choosing the steps, 2 runs (93 atoms): 599 to 1,317 s each on 16 vCPUs (AMD EPYC).", "rev-vdW-DF2 relaxation of a slab in our DFT code (90 atoms): 40 s on 16 vCPUs (AMD EPYC).", "rev-vdW-DF2 single point on a slab in our DFT code, with a search for lower electronic states, 3 runs (90 to 93 atoms): 27 to 410 s each on 16 vCPUs (AMD EPYC).", "r²SCAN+rVV10 single point on a slab in our DFT code, with a search for lower electronic states, 2 runs (90 to 93 atoms): 126 to 192 s each on 16 vCPUs (AMD EPYC).", "optB88-vdW single point on a slab in our DFT code, with a search for lower electronic states, 2 runs (90 to 93 atoms): 44 to 76 s each on 16 vCPUs (AMD EPYC).", "RPBE single point on a slab in our DFT code, with a search for lower electronic states, 2 runs (90 to 93 atoms): 29 to 60 s each on 16 vCPUs (AMD EPYC).", "searches for saddles and their ends with a learned potential, and not DFT (93 atoms): 24 s on one shared H100.", "rev-vdW-DF2 force constants of an adsorbate by finite differences in our DFT code (93 atoms): 363 s on 16 vCPUs (AMD EPYC)."]}